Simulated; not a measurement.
{"formula": "Hf2MnFe", "space_group": "P4/mmm", "property": "electric field gradients and quadrupole couplings", "method": {"name": "r²SCAN", "program": "dft", "known_error": "In our tests on 74 crystals, none a known magnet or with a U, 83 quadrupole couplings lay typically 10% from the measured ones, but small ones can be far off, and in four salts with nearly degenerate d orbitals Fe's Mössbauer splittings were mostly 1.6 to 3 times too large."}, "notes": ["The gradients are for atoms at rest. Vzz is the tensor's principal value of largest size. A coupling is the size of eQVzz/h, for the isotope's tabulated quadrupole moment Q (Stone, IAEA, INDC(NDS)-0833, 2021).", "Spin–orbit coupling is left out, which can move the gradients at and beside Hf. In our tests it moved some heavy elements' by next to nothing, and Bi's in Bi₂Se₃ by over half.", "The gradients are those of the magnetic state, whose order, uneven filling of the orbitals or slight distortion can give a site a gradient or an asymmetry that the structure's symmetry forbids. Where it makes a site's atoms differ, the largest is given. An NQR line leaves out the hyperfine field of that order, which would split it.", "The remaining notes are on the crystal's structure and ground state.", "r²SCAN puts the magnetic metals Cr, Fe and Co too low in energy beside many of their compounds, so one that has been made can seem unstable, most of all where that element is among its competing phases.", "r²SCAN can give a metal moments that are too large, or that the real one lacks, and can choose the wrong order."], "caution": "Some of these results are doubtful; see the notes after them.", "values": {"sites": {"Hf": {"Vzz_1e21_V_per_m2": -5.35, "asymmetry": 0.27, "isotope": "177Hf", "quadrupole_coupling_size_MHz": 436, "highest_NQR_line_MHz": 92.7}, "Mn": {"Vzz_1e21_V_per_m2": -0.32, "asymmetry": 0.0, "Vzz_axis": "along c", "isotope": "55Mn", "quadrupole_coupling_size_MHz": 2.56, "highest_NQR_line_MHz": 0.769}, "Fe": {"Vzz_1e21_V_per_m2": -1.12, "asymmetry": 0.0}}}, "structure": {"cell": {"a": 4.567, "c": 3.241}, "sites": [["Hf", "2e", 0, 0.5, 0.5], ["Mn", "1a", 0, 0, 0], ["Fe", "1c", 0.5, 0.5, 0]], "relaxed_in": "r²SCAN", "starting_structure": "a calculated one from the Alexandria database"}, "ground_state": {"method": "r²SCAN", "program": "dft", "energy_above_hull_meV_per_atom": 126, "magnetic_order": "ferromagnetic"}, "notes_on_the_results": {"notes": ["By Löwdin's projections, Mn's d orbitals hold 5.70 electrons, and dxy + dx²−y² − (dxz + dyz)/2 − dz² is −0.04, with z along the axis of Vzz. These counts move charge from anions to cations, so they compare only between sites with like neighbours, and to about 0.03 electron. A positive imbalance makes Vzz more positive, but uneven p orbitals, which aren't counted, often outweigh it.", "At Hf and Fe, a coarser mesh of k-points may change the gradient by up to a quarter, or by 0.04 × 10²¹ V/m² where it is small.", "The remaining notes are on the crystal's structure and ground state.", "Another structure of this formula, one built by analogy with a form of Hf₂TcFe, in space group Fm-3m, lies 11 meV per atom below the crystal."]}, "run_times": {"this_property": ["r²SCAN single point with electric field gradients, 2 runs (4 atoms, spin-polarised): 80 s (5,508 k-points) and 2.6 min (14,994 k-points) on 16 vCPUs (Intel Xeon).", "r²SCAN single point (4 atoms, 3,146 k-points, spin-polarised): 2.8 min on 4 vCPUs (Intel Xeon).", "Together these used 75 vCPU-minutes."]}}